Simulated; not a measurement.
{"formula": "RhNbO4", "space_group": "C2/m", "property": "refractive index and optical absorption", "method": {"name": "r²SCAN by independent particles, moved to HSE06's gap, without excitons, local fields, phonons or spin–orbit coupling", "program": "dft"}, "notes": ["If this gap lies between the filled and the empty d levels of Rh, excitations within that shell can absorb light far below it.", "The onsets share the error of HSE06's gap. In our tests on 13 compounds of Ru, Rh or Os without moments, to which it gave under 2.3 eV, HSE06's gap was always wider than the measured one, by 0.35 eV on average.", "Coordinates of k are in the reciprocal axes of the conventional cell.", "The remaining notes are on the crystal's structure and ground state.", "In our tests on compounds of Rh, Ir, Pd, Pt or Au with oxygen or a halogen, the gap in r²SCAN was typically 30 to 50% narrower than HSE06's, which may itself be too wide."], "caution": "Some of these results are doubtful; see the notes after them.", "structure": {"cell": {"a": 12.48, "b": 3.949, "c": 6.67, "beta": 108.1}, "sites": [["Rh", "4i", 0.2044, 0, 0.3182], ["Nb", "4i", 0.1044, 0, 0.7272], ["O", "4i", 0.0523, 0, 0.3614], ["O", "4i", 0.1454, 0, 0.0076], ["O", "4i", 0.2605, 0, 0.6412], ["O", "4i", 0.3662, 0, 0.3058]], "relaxed_in": "r²SCAN", "starting_structure": "a calculated one from the Alexandria database"}, "values": {"refractive_index_at_long_wavelengths": 2.49, "electronic_permittivity": 6.2, "refractive_index_at_589_nm": 2.73, "refractive_index_at_589_nm_by_polarisation": {"at 19° from a": 2.43, "at 37° from c": 2.59, "along b": 3.11}, "birefringence_at_long_wavelengths": 0.353, "birefringence_at_589_nm": 0.686, "abbe_number": null, "onset_of_direct_absorption_at_1_per_μm_eV": 2.67, "onset_above_band_gap_eV": 0.12, "onset_of_direct_absorption_at_10_per_μm_eV": 2.74, "direct_absorption_at_589_nm_per_μm": 0, "efficiency_of_an_ideal_solar_cell_0.5_μm_thick_by_direct_absorption_percent": 9.0}, "ground_state": {"method": "r²SCAN", "program": "dft", "energy_above_hull_meV_per_atom": 55, "magnetic_order": "none"}, "notes_on_the_results": {"notes": ["The shift to HSE06's gap, of 1.41 eV, is probably set by d or f levels. It would then be false for the other transitions, and this spectrum far from the real one.", "Every transition is moved up by 1.41 eV, which makes the least direct gap 2.55 eV, as in HSE06. That is also its band gap.", "The transition across r²SCAN's least direct gap, at the zone-boundary point k = (0, 0, 0.5), is forbidden or nearly so: its Kane energy 2|p|²/m is under 0.01 eV. The first transition at that point whose mean Kane energy is 1 eV or more lies 0.14 eV higher.", "Some polarisation reaches 1 per μm at 2.66 eV, and at 3.33 eV all of them do, a spread of 0.67 eV. The first polarisation lies along b and the last at 34° from c, 90° apart.", "Up to 10 eV, the mean ε₂, smoothed by 0.1 eV, has 5 peaks, of which the lowest in energy and the most prominent are 5.1 at 2.9 eV, 4.6 at 4.6 eV, 6.9 at 6.0 eV and 7.5 at 8.0 eV.", "The mean index rises by 0.3638 from 656 to 486 nm, for an Abbe number of 4.7, which doesn't count, since the crystal absorbs at or near those wavelengths.", "Sunlight (AM1.5G) offers 5.6 mA/cm² above the band gap of 2.55 eV, of which a film 500 nm thick on a mirror, with no reflection at its front, absorbs 4.4. With only the radiative loss of a perfect absorber with that gap, a film's efficiency would be 9.0%. That is as uncertain as the absorption near the edge.", "The shift exceeds the gap that it corrects, so the strength of the absorption near the edge is uncertain.", "The remaining notes are on the crystal's structure and ground state.", "The crystal lies 55 meV per atom above another structure of this formula, one from our own calculations in space group P-42_1m."], "on_the_method": {"known_error": "In our test on pyrite, in which so large a shift was set by d levels, this method put the edge of absorption over 1 eV too high."}}, "run_times": {"this_property": ["HSE06 single point with band energies (12 atoms, 108 k-points, bands at 6 k-points): 23 s on 16 vCPUs (AMD EPYC).", "r²SCAN single point with independent-particle optics (12 atoms, 120 k-points, 60-point k-mesh for the optics, 109 bands, k·p interpolation between the k-points): 50 s on 4 vCPUs (AMD EPYC).", "r²SCAN single point with independent-particle optics (12 atoms, 120 k-points, 1 k-point for the optics, 36 empty bands): 20 s on 4 vCPUs (AMD EPYC).", "Together these used 11 vCPU-minutes."]}}